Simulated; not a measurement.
{"formula": "Li2In2SiSe6", "space_group": "Cc", "property": "point defect", "of": {"defect": "In vacancy", "site": ["In", "4a", 0.3441, 0.0674, 0.0095]}, "method": {"name": "HSE06 supercell at one k-point, with the atoms held where r²SCAN+rVV10 left them after a search in PBEsol, and corrected for its size", "program": "VASP 6.6.1, with our DFT code for the band gap and the permittivities, and pydefect 0.10.1 for the correction"}, "notes": ["Charges from +3 to −3 were calculated, in a supercell of 66 atoms whose images lie 12.6 Å apart. There, at one mean-value k-point, away from Γ, VASP relaxed 53 defect structures with PBEsol, and then, with r²SCAN+rVV10, the best at each charge that the defect held. A relaxation stops, often at its first step in the second functional, once it is predicted to gain under 4 meV more in the first or 8 meV in the second, and that gain is counted. One that runs out of steps may have up to 50 meV left. The size correction (after Kumagai and Oba) uses a static permittivity of 8.8 to 10.7 by axis. Of two sites it is on the one that is lowest at a charge of −3, by 0.23 eV in PBEsol. Its other charges were started only there, and on another site its levels may differ.", "The remaining notes are on the crystal's structure and ground state.", "The gap in r²SCAN+rVV10 is typically 20 to 30% too narrow, by our tests."], "caution": "Some of these results are doubtful; see the notes after them.", "structure": {"cell": {"a": 12.67, "b": 7.368, "c": 12.614, "beta": 109.92}, "sites": [["Li", "4a", 0, 0.1016, 0], ["Li", "4a", 0.2102, 0.3007, 0.6654], ["In", "4a", 0.0222, 0.4035, 0.3127], ["In", "4a", 0.3441, 0.0674, 0.0095], ["Si", "4a", 0.2749, 0.2328, 0.2516], ["Se", "4a", 0.0178, 0.2544, 0.4978], ["Se", "4a", 0.1979, 0.2638, 0.0627], ["Se", "4a", 0.2044, 0.0191, 0.8029], ["Se", "4a", 0.2305, 0.4795, 0.335], ["Se", "4a", 0.3959, 0.2364, 0.6222], ["Se", "4a", 0.4635, 0.2485, 0.3021]], "relaxed_in": "r²SCAN+rVV10", "starting_structure": "a measured one from the Crystallography Open Database"}, "values": {"host_band_gap_eV": 2.46, "stable_charges": null, "transition_levels": [{"charges": "+3/+2", "above_valence_band_eV": null, "below_conduction_band_eV": null}, {"charges": "+2/+1", "above_valence_band_eV": null, "below_conduction_band_eV": null}, {"charges": "+1/-1", "above_valence_band_eV": 1.07, "below_conduction_band_eV": 1.38}, {"charges": "-1/-3", "above_valence_band_eV": null, "below_conduction_band_eV": null}]}, "ground_state": {"method": "r²SCAN+rVV10", "program": "our DFT code", "energy_above_hull_meV_per_atom": 0, "magnetic_order": "none"}, "notes_on_the_results": {"notes": ["VASP then ran HSE06 on seven of the defect's structures and on the perfect cell, with the atoms held. Those are the states that were stable in r²SCAN or might become so, and the hybrid hasn't tested any other charge. The valence-band top is the perfect cell's highest level, moved by r²SCAN's step from its k-point to the true top, and the gap of 2.5 eV is HSE06's by our DFT code.", "A hybrid can put a charge's structures and spins in another order than r²SCAN+rVV10 does, and tends to favour bonds between anions. So any other one that r²SCAN+rVV10 had relaxed was to be repeated too, if by r²SCAN+rVV10's differences of energy it would come within 0.2 eV of being stable in HSE06, or within 0.8 eV where it has more such bonds than r²SCAN+rVV10's choice. That added two runs, at a charge of +1 and 0. For the charge of +1, a state with one fewer such bond lies 0.04 eV below the first one that HSE06 ran, and takes its place. r²SCAN+rVV10 had put it 0.19 eV above its own choice.", "The level (+1/−1) lies 1.07 eV above the valence-band top and 1.38 eV below the conduction-band bottom. It takes more than one electron at once (negative U), and there the charge 0 lies 0.17 eV higher.", "At a charge of −3, its 4 nearest Se (at first 2.62 Å away) move by up to 0.4 Å outwards and 0.1 Å inwards. At a charge of −1, one Se atom nearby moves 1.2 Å towards the site, and then has 1 Si at 2.32 Å, 1 Se at 2.42 Å and 1 Li at 2.97 Å, while 2 other Se atoms move 0.7 to 0.8 Å. At a charge of +1, one Se atom nearby moves 2.2 Å towards the site, and then has 2 Se at 2.40 Å. At a charge of +2, with one unpaired electron and 79% of the atoms' spin on three Se, one Se atom nearby moves 2.7 Å, into the empty site, and then has 3 Se at 2.44 to 2.62 Å. At a charge of +3, one Se atom nearby moves 2.5 Å, into the empty site, and then has 3 Se at 2.38 to 2.43 Å.", "At a charge of +3 and +1 at least one starting structure didn't settle, or rearranged the whole cell, and is left out. At a charge of −1 or above, the vacancy's holes can bond the anions around it in many ways. So further starting structures brought those anions together, or moved one towards the empty site. The most promising new structures, if any, were also relaxed in r²SCAN+rVV10, and count where it finds them clearly lower. A still lower one isn't ruled out.", "At a charge of +2 and +3 it has in effect become Se on In's site beside a vacancy of Se. No barrier to that change was calculated, so a plain vacancy may persist, with other levels. Only the nearest neighbours are listed, so longer bonds may be left out.", "The study in r²SCAN has these doubts, which the hybrid hasn't tested. With the Fermi level at the valence-band top, Si on In's site and a distant vacancy of Si together cost 1.6 eV less, so there this vacancy may turn into such a pair. With the Fermi level at the conduction-band bottom, Li on In's site and a distant vacancy of Li together cost 1.3 eV less, so there this vacancy may turn into such a pair.", "HSE06 often makes so wide a gap too narrow, by a few tenths of an eV or, in the widest, by over 2 eV, so levels may lie further from one edge or both than is given, and one just inside the true gap may be missed.", "Separate calculations, on this crystal or similar ones, suggest that, at a charge of +3, −2 or −3, the vacancy may have a lower structure than this search found. So the values that this is estimated to change most aren't given, and others may be off by some tenths of an eV. The other values and notes are for the structures that were found, which may persist behind a barrier that wasn't calculated."], "on_the_method": {"known_error": "This sort of defect wasn't checked systematically, but donors' levels deeper than 0.1 eV were 0.3 eV from measured ones on average, and anion vacancies' 0.5 eV."}}, "run_times": {"this_property": ["Our DFT code, r²SCAN single point (22 atoms, 24 k-points): 23 s on 4 vCPUs (AMD EPYC).", "Our DFT code, r²SCAN single point (22 atoms, 75 k-points): 15 s on 16 vCPUs (AMD EPYC).", "Our DFT code, r²SCAN single point with band energies (22 atoms, 24 k-points, bands at 54 k-points): 36 s on 16 vCPUs (Intel Xeon).", "Our DFT code, r²SCAN single point with band energies (22 atoms, 24 k-points, bands at 5 k-points): 22 s on 4 vCPUs (AMD EPYC).", "Our DFT code, HSE06 single point (22 atoms, 24 k-points): 2.8 min on 32 vCPUs (Intel Xeon).", "Our DFT code, r²SCAN single point with band energies (22 atoms, 32 k-points, bands at 4 k-points): 57 s on 4 vCPUs (Intel Xeon).", "Our DFT code, r²SCAN DFPT Γ-point phonons, permittivity and Born charges with their ground state (22 atoms, 30 k-points, further k-points of its own for the field's response): 7.0 min on 16 vCPUs (Intel Xeon).", "pydefect, finite-size charge corrections, 63 runs: 2 to 3 s each on 4 vCPUs, summing to 2.2 min.", "Its runs, timed or not, include those on the perfect crystal, and the semilocal search for the defect's structures."]}}